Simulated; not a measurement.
{"formula": "GeSe", "space_group": "Pnma", "property": "a dopant's or impurity's charge states, levels and formation energy", "of": {"defect": "interstitial H"}, "series": ["Guests between the atoms in GeSe (Pnma)", "H between the atoms in different crystals"], "results": {"r²SCAN+rVV10": {"method": {"name": "r²SCAN+rVV10 supercell at one k-point, searched from several starting structures in PBEsol, corrected for its size, and set against HSE06's band edges, with the energies of the states that are stable or nearly so from a larger supercell of 96 atoms at four k-points", "program": "VASP 6.6.1 for the supercells and the alignment of the band edges, and our DFT code for the host's permittivities, gap in HSE06 and competing phases, with our own scripts for the search, the relaxations and the size correction", "known_error": "As it's run here, 10 levels of interstitial hydrogen were 0.07 eV from measured ones on average, or 25% of their mean depth, and mostly too deep. The tests of the method as it's run here weren't blind: the calculation, and our rules for which values count, were refined after results on those cases had been seen, though nothing was fitted to them. With earlier builds and no larger supercell, a blind test passed our mark on hydrogen in eight semiconductors, whose depths were 0.07 eV from measured ones on average (17% of the mean depth). Formation energies were checked only for 8 interstitial 3d metals in Si, and were 0.43 eV (16%) from measured ones on average, and mostly too low.", "formation_energies": "They are VASP's, all lowered by 0.01 eV, which is our DFT code's difference from it on single points at a charge of +1, each with its own elements. That is because VASP's PAW files here are lighter."}, "values": {"host_band_gap_in_HSE06_eV": 1.36, "stable_charges": [1, -1], "transition_levels": [{"charges": "+1/-1", "above_valence_band_eV": 0.88, "below_conduction_band_eV": 0.48}], "formation_energy_with_fermi_level_at_valence_band_top_eV": {"+1": 0.67, "-1": 2.43}, "formation_energy_with_fermi_level_in_mid_gap_eV": 1.35, "growth_for_these_energies": {"favours_the_defect": "most", "chemical_potentials_from_elements_at_0_K_eV": {"H": -0.71}, "in_equilibrium_with": ["H₂ gas at 1000 K and 1 bar"]}}, "bader_charges": {"method": "Bader's partition of r²SCAN+rVV10's density in our DFT code, on VASP's structures and spins, in units of e. They are usually much smaller than formal charges.", "by_the_cell's_charge": {"+1": {"guest": -0.26, "nearest_neighbours": [{"element": "Ge", "count": 1, "mean_charge": 1.11, "in_the_perfect_crystal": 0.69}]}, "−1": {"guest": -0.39, "nearest_neighbours": [{"element": "Ge", "count": 2, "mean_charge": 0.7, "in_the_perfect_crystal": 0.68}]}}}, "second_code": {"method": "Our DFT code repeated the stable states in r²SCAN+rVV10 as single points on VASP's structures and spins, with its own PAW files and its own energies of the elements. It then searched each for a lower electronic state, with the spin free and the atoms held. The structures, the band edges, any change in a larger supercell and any hydrogen-like estimate are taken from the first calculation, so those aren't checked.", "levels_above_valence_band": {"(+1/−1)": {"VASP_eV": 0.88, "dft_eV": 0.89, "difference_as_percent_of_the_gap": 1.1}}, "formation_energy_from_the_elements_in_mid_gap": {"VASP_eV": 0.65, "dft_eV": 0.64, "difference_as_percent": -1.2}, "search_by_charge": {"+1": "It found no state more than 0.05 eV lower.", "−1": "It found no state more than 0.05 eV lower."}}}, "HSE06": {"method": {"name": "HSE06 supercell at one k-point, with the atoms relaxed from where r²SCAN+rVV10 left them after a search in PBEsol, and corrected for its size, with r²SCAN+rVV10's changes of energy in a larger supercell of 96 atoms at four k-points", "program": "Our DFT code, after the semilocal runs in VASP 6.6.1, with our own scripts for the search, the relaxations and the size correction", "known_error": "As it's run here, 10 levels of interstitial hydrogen were 0.06 eV from measured ones on average, or 23% of their mean depth. The tests of the method as it's run here weren't blind: the calculation, and our rules for which values count, were refined after results on those cases had been seen, though nothing was fitted to them. With an earlier build of VASP, no larger supercell and the atoms held, a blind test passed our mark on hydrogen in eight semiconductors, whose depths were 0.09 eV from measured ones on average (20% of the mean depth)."}, "values": {"host_band_gap_eV": 1.37, "stable_charges": [1, -1], "transition_levels": [{"charges": "+1/-1", "above_valence_band_eV": 0.95, "below_conduction_band_eV": 0.42}]}}, "DD-RSH-CAM": {"method": {"name": "DD-RSH-CAM supercell at one k-point, with the atoms relaxed from where r²SCAN+rVV10 left them after a search in PBEsol, and corrected for its size, with r²SCAN+rVV10's changes of energy in a larger supercell of 96 atoms at four k-points", "program": "Our DFT code, after the semilocal runs in VASP 6.6.1, with our own scripts for the search, the relaxations and the size correction", "known_error": "As it's run here, 10 levels of interstitial hydrogen were 0.18 eV from measured ones on average, or 67% of their mean depth, and mostly too deep. We count that as a miss. The tests of the method as it's run here weren't blind: the calculation, and our rules for which values count, were refined after results on those cases had been seen, though nothing was fitted to them. With an earlier build of VASP, no larger supercell and the atoms held, a blind test passed our mark on hydrogen in eight semiconductors, whose depths were 0.13 eV from measured ones on average (29% of the mean depth)."}, "values": {"host_band_gap_eV": 1.31, "stable_charges": [1, -1], "transition_levels": [{"charges": "+1/-1", "above_valence_band_eV": 0.93, "below_conduction_band_eV": 0.38}]}}}, "formation_energy_from_the_elements_in_mid_gap": {"about": "The guest comes from its element at 0 K, and any atom that it replaces returns to its own, so no compound limits their chemical potentials. The Fermi level is in the middle of HSE06's gap, and each method has its own lowest charge there. The elements have r²SCAN's structures and magnetic orders in each method, but for weak moments and moves worth under 0.05 eV, and any change that r²SCAN found in a larger supercell is added in each. Unless it's noted otherwise, the r²SCAN and rev-vdW-DF2 values are VASP's, shifted by our DFT code's difference from it on single points in r²SCAN. The HSE06 value comes from the same code and supercells as its levels, with no dispersion forces. The rev-vdW-DF2 value comes from single points in VASP on r²SCAN's structures and spins, at each charge within 0.5 eV of the lowest in r²SCAN. HSE06's and rev-vdW-DF2's formation energies haven't been checked against measurements.", "r²SCAN+rVV10": {"program": "VASP, shifted towards our DFT code", "charge": 1, "energy_eV": 0.64}, "HSE06": {"program": "our DFT code", "charge": 1, "energy_eV": 0.61, "by_charge_with_fermi_level_at_valence_band_top_eV": {"+1": -0.07, "−1": 1.83}}, "rev-vdW-DF2": {"program": "VASP, shifted towards our DFT code", "charge": 1, "energy_eV": 0.82}, "agreement": {"on_the_sign": "they agree", "spread_eV": 0.21, "spread_as_percent_of_the_mean_size": 30}}, "explaining_quantities": {"about": "These are for the first supercell, and the charges that came out stable, except those whose energy is only an estimate. Each functional relaxes from the last one's structure, and stops once it's predicted to gain under 8 meV more (16 in r²SCAN, after its first step), so distances may be a few hundredths of an Å off its own minimum, or still the last one's. One k-point can split bonds that should be equal, by as much as 6% for a soft centre in a narrow gap, and so a splitting of that size doesn't show a real distortion. A guest's move off its site may be false too. Orbitals are Kohn–Sham ones at the supercell's one k-point, which misses the band edges, and count from that functional's own valence-band top with no correction for the cell's charge, so they aren't transition levels. The nearest atoms needn't all be bonded.", "host_band_edges_on_r²SCAN+rVV10's_structure_with_the_mean_potentials_aligned": {"r²SCAN+rVV10": {"valence_band_top_eV": 0.0, "conduction_band_bottom_eV": 1.02}, "HSE06": {"valence_band_top_eV": -0.15, "conduction_band_bottom_eV": 1.21}}, "host_static_permittivity_in_r²SCAN_principal_values": [16.9, 17.6, 22.3], "r²SCAN+rVV10": {"moments_and_shares": "within VASP's atomic spheres", "by_charge": {"+1": {"nearest_atoms_Å": {"Ge": [2.75, 2.9], "Se": [3.07]}, "largest_move_of_a_host_atom_Å": 0.58, "the_cell's_moment_μB": 0, "highest_filled_orbital": {"eV": -0.2, "percent_on_the_guest": 0}, "lowest_empty_orbital": {"eV": 1.34, "percent_on_the_guest": 0}}, "-1": {"nearest_atoms_Å": {"Ge": [1.8], "Se": [2.37, 2.74]}, "largest_move_of_a_host_atom_Å": 0.43, "the_cell's_moment_μB": 0, "highest_filled_orbital": {"eV": -0.1, "percent_on_the_guest": 1}, "lowest_empty_orbital": {"eV": 1.41, "percent_on_the_guest": 0}}}}, "HSE06": {"moments_and_shares": "Hirshfeld's and Voronoi's, in our DFT code", "by_charge": {"+1": {"nearest_atoms_Å": {"Ge": [2.75, 2.92], "Se": [3.07]}, "largest_move_of_a_host_atom_Å": 0.6, "the_cell's_moment_μB": 0, "highest_filled_orbital": {"eV": -0.22, "percent_on_the_guest": 0}, "lowest_empty_orbital": {"eV": 1.7, "percent_on_the_guest": 2}}, "-1": {"nearest_atoms_Å": {"Ge": [1.79], "Se": [2.39, 2.73]}, "largest_move_of_a_host_atom_Å": 0.44, "the_cell's_moment_μB": 0, "highest_filled_orbital": {"eV": -0.11, "percent_on_the_guest": 1}, "lowest_empty_orbital": {"eV": 1.8, "percent_on_the_guest": 1}}}}, "DD-RSH-CAM": {"moments_and_shares": "Hirshfeld's and Voronoi's, in our DFT code", "by_charge": {"+1": {"nearest_atoms_Å": {"Ge": [2.74, 2.91], "Se": [3.06]}, "largest_move_of_a_host_atom_Å": 0.6, "the_cell's_moment_μB": 0, "highest_filled_orbital": {"eV": -0.19, "percent_on_the_guest": 0}, "lowest_empty_orbital": {"eV": 1.65, "percent_on_the_guest": 2}}, "-1": {"nearest_atoms_Å": {"Ge": [1.77], "Se": [2.42, 2.7]}, "largest_move_of_a_host_atom_Å": 0.44, "the_cell's_moment_μB": 0, "highest_filled_orbital": {"eV": -0.1, "percent_on_the_guest": 1}, "lowest_empty_orbital": {"percent_on_the_guest": 1}}}}}, "structure": {"host": {"relaxed_in": "r²SCAN+rVV10", "relaxed_by": "our DFT code", "cell": {"a": 10.967, "b": 3.797, "c": 4.549}, "sites": [["Ge", "4c", 0.1245, 0.25, 0.1161], ["Se", "4c", 0.3517, 0.25, 0.9891]], "starting_structure": "a measured one from the Crystallography Open Database"}, "defect_in_r²SCAN+rVV10": {"supercell_vectors_Å": [[0.0, -3.797, -9.098], [0.0, -11.391, 0.0], [-10.967, 0.0, -4.549]], "the_16_nearest_atoms_from_the_guest_by_charge_Å": {"+1": [["Ge", 1.21, 0.02, -0.92], ["Ge", -2.04, -1.79, 0.43], ["Ge", -2.03, 2.04, 0.43], ["Se", 0.97, -1.9, 2.21], ["Se", 1.0, 1.9, 2.22], ["Se", -2.34, 0.12, 2.11], ["Se", 1.14, -1.91, -2.3], ["Se", 1.13, 1.94, -2.33], ["Se", -2.28, 0.12, -2.4], ["Se", 3.35, 0.01, 0.09], ["Ge", 0.76, 3.8, -0.53], ["Ge", 0.74, -3.83, -0.54], ["Ge", 0.62, -0.01, 3.89], ["Ge", 3.48, -1.95, 1.8], ["Ge", 3.49, 1.99, 1.79], ["Se", -2.34, -3.68, 2.12]], "-1": [["Ge", 0.09, -1.57, 0.79], ["Ge", 0.05, 1.62, 0.79], ["Se", -0.38, 0.1, -2.34], ["Se", -0.34, 0.01, 2.72], ["Ge", 2.79, -0.11, -0.2], ["Se", -2.37, -1.85, 0.17], ["Se", -2.39, 1.84, 0.17], ["Ge", -2.78, -0.02, -1.56], ["Se", 3.04, 1.79, -1.89], ["Se", 3.05, -1.99, -1.9], ["Ge", -2.85, -0.02, 3.12], ["Ge", -0.06, -1.85, -3.86], ["Se", -0.28, -3.75, -2.09], ["Se", -0.28, 3.76, -2.15], ["Se", 3.07, 1.78, 2.64], ["Se", 3.07, -1.99, 2.65]]}}}, "notes": {"on all the methods": ["Charges from +1 to −1 were calculated, in a supercell of 48 atoms whose images lie 9.9 Å apart. There, at one mean-value k-point, away from Γ, VASP relaxed 54 defect structures with PBEsol, and then, with r²SCAN+rVV10, the best at each charge that the defect held. A relaxation stops, often at its first step in the second functional, once it is predicted to gain under 4 meV more in the first or 8 meV in the second (16 after its first step), and that gain is counted. One that runs out of steps may have up to 50 meV left. The size correction (after Kumagai and Oba) uses a static permittivity of 17 to 22 by axis. Of the structures in PBEsol, 24 began from random places, at charges of +1 and −1. Where PBEsol left other forms near the best there, the lowest few were relaxed in r²SCAN+rVV10 too. Last, four in PBEsol began from the best structure of a nearby charge. That stage found no clearly lower state that is counted. Since the first supercell's size can decide between close structures, one more of them, at a charge of +1, was relaxed in r²SCAN+rVV10 in a larger one too. No clearly lower state came of that.", "Only the nearest neighbours are listed, so longer bonds may be left out.", "Every value leaves out spin–orbit coupling, which in r²SCAN+rVV10 narrows the host's gap by 0.02 eV (2%).", "The host was relaxed with its symmetry kept. On a coarser k-mesh that both codes took, VASP's gap with the supercell's PAW files differs from our DFT code's in HSE06 by −0.004 eV (−0.3%), and in DD-RSH-CAM by +0.037 eV (+2.8%).", "DD-RSH-CAM's share of exact exchange comes from the electronic permittivity in r²SCAN, and wasn't made self-consistent. Fitted to the screening in the random-phase approximation on r²SCAN's bands, its inverse range is 1.23 Å⁻¹.", "The search can still miss a lower structure. In 91 settled defects of a random sample, twelve further random starting structures at each charge that they held lowered the least energy at some Fermi level by over 0.1 eV in 11, in r²SCAN's first supercell. The median of those falls was 0.4 eV (17% of the gap), and the largest 1.9 eV. Counting unstable charges too, 27 of 424 states fell by over 0.1 eV. This record's values include no such further random structures.", "To scale any error here, 0.1 eV is 7.4% of this crystal's gap in HSE06. The tests and other runs of ours that the methods' notes cite mostly used earlier builds of the programs."], "on r²SCAN+rVV10": ["Aligned by the mean electrostatic potential, HSE06's valence-band top lies 0.15 eV below r²SCAN+rVV10's, and its conduction-band bottom 0.19 eV above r²SCAN+rVV10's, whose gap is 1.02 eV with the supercell's settings. Unless it is said below, a deep level stays put while those edges move, so its depth changes by that edge's shift.", "With r²SCAN+rVV10, VASP also relaxed the states that are stable or nearly so in a larger supercell, of 96 atoms whose images lie 14.2 Å apart, and corrected them likewise. That changed their energies by +0.02 eV at +1, 0.00 eV at 0 and +0.06 eV at −1. In that cell they and the perfect crystal were last relaxed with four k-points in place of one, which by itself changed their energies by up to 0.01 eV, except that a state with a trapped or a widely spread carrier kept one, and takes that change from a state without it. The results include those changes, while the structures are the first cell's. Any other charge takes the change of the nearest one that was repeated. Counting from the valence-band top, the first cell alone gave (+1/−1) at 0.85 eV.", "The level (+1/−1) takes more than one electron at once (negative U), and there the charge 0 lies 0.47 eV higher by a hydrogen-like estimate.", "H₂ is taken as no richer than at 1000 K and 1 bar, and all else is at 0 K.", "The chemical potentials rest on energies at 0 K in r²SCAN+rVV10, by our DFT code, of the elements, the host and any competing phases, each relaxed within its symmetry and searched for lower magnetic states in small cells. Those phases were picked from lists of known and predicted crystals by earlier calculations and learned potentials' estimates, so one may have been missed. Unmeasured cells that seem to be only the host with a little of the guest weren't counted."], "on HSE06": ["Our DFT code then relaxed the perfect cell and three of the defect's structures in HSE06, on the same lattice but without dispersion forces. The perfect cell's atoms moved by up to 0.01 Å, which gained 0.01 eV, and the defect's structures were given the same moves beforehand. The valence-band top and the gap of 1.37 eV are HSE06's by our DFT code for the crystal's own cell, whose atoms were relaxed likewise, but on a k-mesh and with its symmetry kept. That widened the gap by 0.01 eV.", "At each structure's end our DFT code searched for a lower electronic state, with the net spin free. The atoms were held in that search, so it can miss a state that is lower only once they have moved. For the states that count it found none more than 0.03 eV lower.", "With r²SCAN+rVV10, VASP also relaxed the states that are stable or nearly so in a larger supercell, of 96 atoms whose images lie 14.2 Å apart, and corrected them likewise. That changed their energies by +0.02 eV at +1, 0.00 eV at 0 and +0.06 eV at −1. In that cell they and the perfect crystal were last relaxed with four k-points in place of one, which by itself changed their energies by up to 0.01 eV, except that a state with a trapped or a widely spread carrier kept one, and takes that change from a state without it. HSE06 wasn't run in that cell, and its energies at those charges are given the same changes. Any other charge takes the change of the nearest one that was repeated.", "As the Fermi level rises through the gap, the defect's charge goes from +1 to −1. (+1/−1) lies 0.95 eV above the valence-band top and 0.42 eV below the conduction-band bottom. It takes more than one electron at once (negative U), and there the charge 0 lies 0.41 eV higher by a hydrogen-like estimate.", "Counting from the valence-band top, the study from r²SCAN+rVV10's energies, in HSE06's gap of 1.36 eV on r²SCAN's structure, has (+1/−1) at 0.88 eV.", "The defect's own relaxation in HSE06 gained 0.01 eV at +1, 0.02 eV at 0 and 0.01 eV at −1.", "From H₂ gas at 1000 K and 1 bar, whatever else that would form, H⁺ costs 0.64 eV with the Fermi level at the valence-band top."], "on DD-RSH-CAM": ["Our DFT code then relaxed the perfect cell and three of the defect's structures in DD-RSH-CAM, on the same lattice but without dispersion forces. The perfect cell's atoms moved by up to 0.01 Å, which gained 0.01 eV, and the defect's structures were given the same moves beforehand. The valence-band top and the gap of 1.31 eV are DD-RSH-CAM's by our DFT code for the crystal's own cell, whose atoms were relaxed likewise, but on a k-mesh and with its symmetry kept. That hardly changed the gap. DD-RSH-CAM's share of exact exchange falls from 100% at short range to 8% at long range, which is the inverse of the crystal's electronic permittivity, and is half way between at 0.4 Å.", "At each structure's end our DFT code searched for a lower electronic state, with the net spin free. The atoms were held in that search, so it can miss a state that is lower only once they have moved. For the states that count it found none more than 0.03 eV lower.", "With r²SCAN+rVV10, VASP also relaxed the states that are stable or nearly so in a larger supercell, of 96 atoms whose images lie 14.2 Å apart, and corrected them likewise. That changed their energies by +0.02 eV at +1, 0.00 eV at 0 and +0.06 eV at −1. In that cell they and the perfect crystal were last relaxed with four k-points in place of one, which by itself changed their energies by up to 0.01 eV, except that a state with a trapped or a widely spread carrier kept one, and takes that change from a state without it. DD-RSH-CAM wasn't run in that cell, and its energies at those charges are given the same changes. Any other charge takes the change of the nearest one that was repeated.", "As the Fermi level rises through the gap, the defect's charge goes from +1 to −1. (+1/−1) lies 0.93 eV above the valence-band top and 0.38 eV below the conduction-band bottom. It takes more than one electron at once (negative U), and there the charge 0 lies 0.37 eV higher by a hydrogen-like estimate.", "Counting from the valence-band top, the study from r²SCAN+rVV10's energies, in HSE06's gap of 1.4 eV, has (+1/−1) at 0.88 eV. That puts (+1/−1) 0.48 eV below HSE06's conduction-band bottom.", "The defect's own relaxation in DD-RSH-CAM gained 0.01 eV at +1, 0.01 eV at 0 and 0.01 eV at −1.", "From H₂ gas at 1000 K and 1 bar, whatever else that would form, H⁺ costs 0.65 eV with the Fermi level at the valence-band top."]}, "run_times": ["HSE06 single point, with a search for lower states, in our DFT code (48 atoms): 326 s on 8 vCPUs (AMD EPYC).", "HSE06 relaxation, with a search for lower states, in our DFT code, 4 runs (48 to 49 atoms): 501 to 3,736 s each on 8 vCPUs (Intel Xeon).", "HSE06 band edges of the host in our DFT code, 2 runs (8 atoms): 19 to 23 s each on 16 vCPUs (AMD EPYC).", "HSE06 relaxation of the host's own cell in our DFT code (8 atoms): 38 s on 8 vCPUs (Intel Xeon).", "DD-RSH-CAM single point, with a search for lower states, in our DFT code (48 atoms): 388 s on 8 vCPUs (AMD EPYC).", "DD-RSH-CAM relaxation, with a search for lower states, in our DFT code, 4 runs (48 to 49 atoms): 334 to 1,983 s each on 8 vCPUs (AMD EPYC, Intel Xeon).", "DD-RSH-CAM band edges of the host in our DFT code, 2 runs (8 atoms): 24 to 27 s each on 16 vCPUs (AMD EPYC).", "DD-RSH-CAM relaxation of the host's own cell in our DFT code (8 atoms): 96 s on 8 vCPUs (Intel Xeon).", "HSE06 single point of a reference in our DFT code (2 atoms): 5 s on 8 vCPUs (AMD EPYC).", "DD-RSH-CAM single point of a reference in our DFT code (2 atoms): 7 s on 8 vCPUs (AMD EPYC).", "r²SCAN+rVV10 single point, with a search for lower states, in our DFT code, 3 runs (48 to 49 atoms): 69 to 75 s each on 8 vCPUs (Intel Xeon).", "r²SCAN+rVV10 single point of a reference in our DFT code (2 atoms): 4 s on 8 vCPUs (AMD EPYC)."]}